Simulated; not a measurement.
{"formula": "CuCd2GaSe4", "space_group": "I-42m", "property": "infrared spectrum", "method": {"name": "r²SCAN+rVV10, from the harmonic vibrations at Γ and the Born charges, with the response to a field in r²SCAN", "program": "dft", "known_error": "In our tests of r²SCAN on 200 measured infrared and Raman lines of 41 crystals, half of the frequencies were within 1.6% and nine in ten within 7%, soft ones worst, but no intensity was compared with a measurement."}, "notes": ["By symmetry, the optical modes are 2A1 + 2B1, seen in Raman spectra alone; 4B2 + 6E, seen in both Raman and infrared spectra; and A2, seen in neither.", "Only a few kinds of bond are examined in naming a mode's motion, so it may also stretch others.", "The lines are at their harmonic, transverse frequencies. Stability away from Γ wasn't calculated. Intensities are areas, averaged over directions and for a mole of the formula as it's written. A relative one has the largest as 100, and is null where symmetry forbids the line. Brackets give the direction of the field that is absorbed. Only the main shares of the kinetic energy are given.", "The remaining notes are on the crystal's structure and ground state.", "r²SCAN+rVV10 puts Cu's and Ag's filled d levels too high, so such a compound's gap is typically 0.6 to 1.1 eV too narrow, and can close."], "caution": "Some of these results are doubtful; see the notes after them.", "structure": {"cell": {"a": 5.802, "c": 11.782}, "sites": [["Cu", "2a", 0, 0, 0], ["Cd", "4d", 0, 0.5, 0.25], ["Ga", "2b", 0, 0, 0.5], ["Se", "8i", 0.2499, 0.2499, 0.3895]], "relaxed_in": "r²SCAN+rVV10", "starting_structure": "a calculated one from the Materials Project"}, "values": {"infrared_active_lines": 10, "strongest_line_cm-1": 234, "its_intensity_km_per_mol": 382, "total_intensity_km_per_mol": 1263, "highest_polar_longitudinal_frequency_cm-1": 250, "lines": [{"frequency_cm-1": 48, "symmetry": "E (⊥ c)", "relative_intensity": 1, "raman_active": true, "kinetic_energy": "Cd 36%, Se 33%, Cu 26%"}, {"frequency_cm-1": 57, "symmetry": "B1", "relative_intensity": null, "raman_active": true, "kinetic_energy": "Cd 75%, Se 25%"}, {"frequency_cm-1": 71, "symmetry": "E (⊥ c)", "relative_intensity": 2, "raman_active": true, "kinetic_energy": "Cd 57%, Se 27%"}, {"frequency_cm-1": 76, "symmetry": "B2 (∥ c)", "relative_intensity": 0, "raman_active": true, "kinetic_energy": "Cu 51%, Se 26%, Ga 22%"}, {"frequency_cm-1": 141, "symmetry": "E (⊥ c)", "relative_intensity": 19, "raman_active": true, "kinetic_energy": "Cu 50%, Cd 28%", "motion": "stretches Cu–Se"}, {"frequency_cm-1": 158, "symmetry": "B2 (∥ c)", "relative_intensity": 5, "raman_active": true, "kinetic_energy": "Cd 37%, Cu 26%, Se 22%"}, {"frequency_cm-1": 171, "symmetry": "A2", "relative_intensity": null, "raman_active": false, "kinetic_energy": "Se 100%"}, {"frequency_cm-1": 174, "symmetry": "A1", "relative_intensity": null, "raman_active": true, "kinetic_energy": "Se 100%"}, {"frequency_cm-1": 178, "symmetry": "B2 (∥ c)", "relative_intensity": 59, "raman_active": true, "kinetic_energy": "Se 57%, Cd 29%", "motion": "stretches Cu–Se"}, {"frequency_cm-1": 182, "symmetry": "E (⊥ c)", "relative_intensity": 94, "raman_active": true, "kinetic_energy": "Se 67%, Cd 29%"}, {"frequency_cm-1": 190, "symmetry": "E (⊥ c)", "relative_intensity": 0, "raman_active": true, "kinetic_energy": "Se 69%, Cd 17%", "motion": "stretches Cu–Se"}, {"frequency_cm-1": 195, "symmetry": "A1", "relative_intensity": null, "raman_active": true, "kinetic_energy": "Se 100%"}, {"frequency_cm-1": 216, "symmetry": "B1", "relative_intensity": null, "raman_active": true, "kinetic_energy": "Se 75%, Cd 25%"}, {"frequency_cm-1": 228, "symmetry": "B2 (∥ c)", "relative_intensity": 50, "raman_active": true, "kinetic_energy": "Ga 52%, Se 48%", "motion": "stretches Ga–Se"}, {"frequency_cm-1": 234, "symmetry": "E (⊥ c)", "relative_intensity": 100, "raman_active": true, "kinetic_energy": "Ga 56%, Se 44%", "motion": "stretches Ga–Se"}]}, "ground_state": {"method": "r²SCAN+rVV10", "program": "dft", "energy_above_hull_meV_per_atom": 21, "magnetic_order": "none"}, "notes_on_the_results": {"notes": ["The second strongest line, at 182 cm⁻¹, is 94% as strong as the strongest, so a small error could make them change places.", "The Born charges, as means over directions and each element's atoms, are 1.01 for Cu, 2.25 for Cd, 2.65 for Ga and −2.04 for Se. A line's dipole needn't follow from the mean Born charges, since their principal values run from −2.69 to −1.45 for Se."]}, "run_times": {"this_property": ["r²SCAN+rVV10 finite-difference Γ-point phonons with their ground state (8 atoms, 200 k-points): 69 s on 16 vCPUs (AMD EPYC).", "r²SCAN DFPT permittivity and Born charges with their ground state (8 atoms, 200 k-points, further k-points of its own for the field's response): 41 s on 16 vCPUs (AMD EPYC).", "Together these used 29 vCPU-minutes."]}}